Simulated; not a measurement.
{"formula": "SrHf2F11", "space_group": "Ibam", "property": "orbital make-up of the electronic states", "method": {"name": "r²SCAN, with Löwdin's projections of the states", "program": "our DFT code", "known_error": "In our tests on 61 crystals, our DFT code and VASP agreed within 0.05 eV on a centre and 1 point on a share nine times in ten, but another choice of orbitals often changes a share by 10 to 60% of itself, and typically moves a centre by 0.1 eV, or by 0.3 for an early metal's d and 0.7 for a metal's p."}, "notes": ["Our DFT code projects the states on free atoms' orbitals, made orthogonal by Löwdin's method, and our own script averages over energy, so counts and shares are approximate.", "A shell's centre is the mean energy of the middle 80% of its filled states, over all its element's atoms, and its marks are the means around their 10% and 90% points. Its count includes its share of the bonds, so a formally empty shell has one too.", "What a shell has below the lowest energy that is counted, as in the 2s bands of N, O and F, is left out, so its count can be short.", "Energies are from the Fermi level, and states are counted down to −12 eV. A shell may have gaps between its marks, so its centre is a mean and needn't be a level. Weight in a distant band can pull a mark far out, and the centre too.", "Densities of states are of both spins, and are converged to about 5%, except beside narrow peaks and in dips. Those at the Fermi level are averaged over about 0.1 eV, so beside a steep edge they take in its tail.", "Most metals' empty p shells aren't projected on, so their neighbours' counts and shares take in part of that weight.", "The empty d shell of Sr is projected on for the shares, and not for the counts.", "The d shell of Sr is wide enough to take in part of the neighbours' states, so its weight at the Fermi level can be too high.", "These states are calculated without spin–orbit coupling, which would split Hf 5d.", "The remaining notes are on the crystal's structure and ground state.", "r²SCAN can give a metal moments that are too large, or that the real one lacks, and can choose the wrong order."], "caution": "The crystal's structure or ground state is in some doubt; see the notes after the results.", "structure": {"cell": {"a": 7.792, "b": 10.262, "c": 11.291}, "sites": [["Sr", "4a", 0, 0, 0.25], ["Hf", "8j", 0.1317, 0.3214, 0], ["F", "4d", 0.5, 0, 0], ["F", "8j", 0.1312, 0.718, 0], ["F", "16k", 0.1021, 0.1887, 0.1304], ["F", "16k", 0.2421, 0.0805, 0.374]], "relaxed_in": "r²SCAN", "starting_structure": "a calculated one from the Alexandria database"}, "values": {"filled_shells": {"Hf 5d": {"electrons_per_atom": 1.4, "centre_eV": -2.72, "lower_mark_eV": -3.8, "upper_mark_eV": -1.5}, "F 2p": {"electrons_per_atom": 5.5, "centre_eV": -1.47, "lower_mark_eV": -3.2, "upper_mark_eV": -0.4}}, "states_at_the_fermi_level_per_eV_per_atom": 0.77, "mean_states_per_eV_per_atom_in_ranges_from_the_fermi_level": {"−1.5 to 0 eV": 1.65, "−0.3 to 0 eV": 1.04, "0 to 0.3 eV": 0.24, "0 to 1.5 eV": 0.048}, "shares_at_the_fermi_level_percent": {"F 2p": 99}, "states_at_the_fermi_level_per_eV_per_atom_of_its_element": {"Sr 4d": 0.019, "Hf 5d": 0.008, "F 2p": 0.97}}, "ground_state": {"method": "r²SCAN", "program": "our DFT code", "energy_above_hull_meV_per_atom": 94, "magnetic_order": "ferromagnetic", "kind_of_order_is_decided_in_this_method": false}, "notes_on_the_results": {"notes": ["Within 1.5 eV of the Fermi level the density of states, per eV and atom and averaged over about 0.1 eV, is highest (2.48) at −0.60 eV. It stays above half of that from −1.03 to −0.23 eV. Within 1.5 eV of the Fermi level it is lowest (0.000) at the upper end of that range.", "The remaining notes are on the crystal's structure and ground state.", "The magnetic order is undecided, since a rougher run with opposed spins, which are slight within the atomic spheres, ended near or below parallel spins and wasn't followed up.", "The ground state's Fermi level lies about 0.1 eV below a gap of about 7.5 eV, with 2 holes between them for every 28 atoms. The crystal's carriers and moments are those of holes in its anions' p bands. A functional without exact exchange spreads such holes too far, and so can a hybrid on the same symmetric structure. A real crystal would probably trap them, on single anions or in bonds between two, and not be a magnetic metal."]}, "run_times": {"this_property": ["Our DFT code, r²SCAN single point with density of states, 2 runs (28 atoms, 6×6×6 k-mesh, 10×10×10 k-mesh for the density of states, spin-polarised): 3.2 to 3.6 min each on 16 vCPUs (AMD EPYC).", "Of these, the runs added for the analysis of the shells (methods run: r²SCAN) used 58 vCPU-minutes.", "Of these, the runs added for the analysis of the Fermi level (methods run: r²SCAN) used 51 vCPU-minutes.", "A calculation may also rest on runs that weren't added for it."]}}